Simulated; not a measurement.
{"formula": "CrMnNi6", "space_group": "P4/mmm", "property": "magnetic moments under pressure", "method": {"name": "r²SCAN, from cells of slightly less and more volume with the shape and atoms relaxed, at 0 K", "program": "dft", "known_error": "In our tests of r²SCAN on three strongly magnetic metals, the net moment's fall with pressure was within 12% of the measured one in two of them, but three times too small in YFe₂, and in 29 crystals whose d ln m/d ln V was 1 or more, another meta-GGA found no magnetic order in half, and typically differed by a factor of two in the rest."}, "notes": ["The remaining notes are on the crystal's structure and ground state.", "r²SCAN puts the magnetic metals Cr, Fe and Co too low in energy beside many of their compounds, so one that has been made can seem unstable, most of all where that element is among its competing phases.", "r²SCAN can give a metal moments that are too large, or that the real one lacks, and can choose the wrong order."], "values": {"log_moment_slope_with_log_volume": 1.09, "hydrostatic_bulk_modulus_GPa": 193}, "structure": {"cell": {"a": 3.534, "c": 7.078}, "sites": [["Cr", "1a", 0, 0, 0], ["Mn", "1b", 0, 0, 0.5], ["Ni", "1c", 0.5, 0.5, 0], ["Ni", "1d", 0.5, 0.5, 0.5], ["Ni", "4i", 0, 0.5, 0.2474]], "relaxed_in": "r²SCAN", "starting_structure": "a calculated one from the Alexandria database"}, "ground_state": {"method": "r²SCAN", "program": "dft", "energy_above_hull_meV_per_atom": 18, "magnetic_order": "ferromagnetic"}, "notes_on_the_results": {"notes": ["With 2% less and more volume (steps of 0.02 in ln V), and the shape and atoms relaxed, in the same magnetic order, the pressure changes by +4.06 and −3.65 GPa, which is a bulk modulus of 193 GPa. Each 1% of volume changes a by 0.33% and c by 0.33%.", "The integral of the spin density's size, which is 1.28 μB per atom, changes by −2.12% when squeezed and by +2.24% when stretched, so d ln m/d ln V is 1.09. The net moment changes by −0.174 and +0.189 μB per formula unit."]}, "run_times": {"this_property": ["r²SCAN relaxation in a fixed cell, 7 runs (8 atoms, 968 k-points, spin-polarised): from 10 s (1 step) to 21 s (3 steps) on 16 vCPUs (AMD EPYC), summing to 1.8 min."]}}